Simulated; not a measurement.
{"formula": "BaZnF4", "space_group": "Cmc2_1", "property": "relaxed structure and ground state", "method": {"name": "PBE", "program": "dft", "in_general": "The crystal is relaxed with density functional theory in a plane-wave PAW code, using PBE, a GGA functional, with spin. DFT starts from a learned potential's guess (PET-MAD or PET-OMat) where that lies near the starting structure, and from the starting structure too where the guess goes far. A few collinear magnetic orders are tried wherever a moment survives, and the relaxation keeps the starting symmetry unless such an order lowers it. All this is at 0 K, for perfectly ordered crystals, without zero-point energy, spin–orbit coupling, a Hubbard U or long-range dispersion forces."}, "structure": {"cell": {"a": 4.229, "b": 14.937, "c": 5.951}, "sites": [["Ba", "4a", 0, 0.1506, 0], ["Zn", "4a", 0, 0.4148, 0.0445], ["F", "4a", 0, 0.0788, 0.5667], ["F", "4a", 0, 0.3017, 0.2387], ["F", "4a", 0, 0.3363, 0.7711], ["F", "4a", 0, 0.4685, 0.3797]], "relaxed_in": "PBE", "starting_structure": "a measured one from the Crystallography Open Database", "before_relaxation": {"space_group": "Cmc2_1", "cell": {"a": 4.204, "b": 14.573, "c": 5.848}, "sites": [["Ba", "4a", 0, 0.1474, 0], ["Zn", "4a", 0, 0.413, 0.037], ["F", "4a", 0, 0.0807, 0.5455], ["F", "4a", 0, 0.3022, 0.2374], ["F", "4a", 0, 0.3336, 0.7662], ["F", "4a", 0, 0.4712, 0.3626]]}}, "values": {"volume_Å3_per_atom": 15.66, "density_g_per_cm3": 4.92, "formation_energy_eV_per_atom": -3.1, "band_gap_eV": 4.59, "least_direct_gap_eV": 4.7, "magnetic_order": "none"}, "measured": ["Measured at 290 K: a = 4.204 Å, b = 14.573 Å and c = 5.848 Å (Posse et al., Acta Crystallographica B, 2009; COD 2104455). The relaxed volume is 4.9% larger. In the measured cell, the relaxed fractional coordinates put every atom within 0.08 Å of its measured place."], "notes_on_the_results": {"notes": ["Relaxed BaZnF₄: space group Cmc2_1, 12 atoms in the primitive cell, 15.66 Å³ per atom, 4.92 g/cm³", "Neighbours: Ba has 11 F at 2.67 to 3.54 Å [2 more F at 4.12 Å]. Zn has 6 F at 2.00 to 2.15 Å [ZnF₆ octahedron, angles 78 to 97°]. F1 has 2 Zn at 2.12 Å (171° apart) and 3 Ba (1 at 2.79, 1 at 3.45 and 1 at 3.54 Å). F2 has 1 Zn at 2.05 Å and 3 Ba (1 at 2.67 and 2 at 2.72 Å). F3 has 1 Zn at 2.01 Å and 3 Ba (2 at 2.67 and 1 at 3.09 Å). F4 has 2 Zn at 2.00 and 2.15 Å (141° apart) and 2 Ba at 2.85 Å. The shortest Ba–Zn distance is 3.57 Å and Zn–Zn 3.92 Å.", "Formation energy: −3.100 eV per atom, from bcc Ba (space group Im-3m), hcp Zn (space group P6_3/mmc) and F₂ molecules.", "Magnetism: no moments survive from a start with parallel spins.", "Band gap (PBE): 4.59 eV, indirect, from the zone-boundary point k = (0.5, 0.5, 0) to Γ. The least direct gap is 4.70 eV, at Γ. Here k is in the reciprocal axes of the conventional cell."]}, "run_times": {"this_calculation": ["PBE single point, 2 runs (12 atoms): 9 s (48 k-points, spin-polarised) and 17 s (200 k-points) on 4 vCPUs.", "PBE relaxation (12 atoms, 48 k-points, 8 steps): 63 s on 4 vCPUs (Intel Xeon).", "PBE single point with band energies, 2 runs (12 atoms, 48 k-points): 5 s (bands at 14 k-points) and 13 s (bands at 83 k-points) on 4 vCPUs (AMD EPYC).", "Together these used 7.1 vCPU-minutes."]}}